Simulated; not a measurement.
{"formula": "K2Li3IrO6", "space_group": "C2/m", "property": "magnetic ground state among collinear orders", "method": {"name": "r²SCAN", "program": "The DFT code, and the DFT code for spin–orbit coupling, in r²SCAN's locally collinear form", "known_error": "On insulators without a U in our tests, it told rightly whether a magnet has a net moment or is an antiferromagnet in 124 of 135, missed measured ordered moments by 0.4 μB on average, and gave an order to 9 of 22 that really have none. Its competing phases and elements may have used any of our builds. Put on one zero, their energies agreed within 0.13 meV per atom in nine of ten, but about one magnetic run in fifty ended in another state."}, "notes": ["The moments are spins alone, and a site's is that within a sphere whose radius is about 0.4 of its atom's shortest bond. That holds only a third to three quarters of a 4d or 5d ion's spin.", "A label such as O1 counts that element's sites, in the structure's order.", "The values with spin–orbit coupling rest on a further run, with no atom moved and the spins started along c. All the others leave it out.", "The ground state's two gaps alone don't show whether spin–orbit coupling has inverted the bands.", "The magnetic orders were compared without spin–orbit coupling, which is strong on Ir, and can change which is lowest."], "caution": "Some of these results are doubtful; see the notes after them.", "structure": {"cell": {"a": 5.716, "b": 11.657, "c": 5.025, "beta": 111.76}, "sites": [["K", "4g", 0, 0.1815, 0], ["Li", "2c", 0, 0, 0.5], ["Li", "4h", 0, 0.398, 0.5], ["Ir", "2b", 0, 0.5, 0], ["O", "4i", 0.2842, 0, 0.2157], ["O", "8j", 0.1979, 0.3857, 0.2575]], "relaxed_in": "r²SCAN", "starting_structure": "a calculated one from the Alexandria database"}, "values": {"magnetic_order": "antiferromagnetic", "kind_of_order_is_decided_in_this_method": false, "net_moment_μB_per_formula_unit": 0.0, "site_moments_μB": {"Ir": [0.78, -0.78], "O1": [0.15, -0.15], "O2": [0.1, -0.1]}, "with_spin_orbit": {"sizes_of_spin_moments_μB": {"Ir": 0.63}}, "without_it_on_the_same_k_points": {"sizes_of_spin_moments_μB": {"Ir": 0.79}}, "list_of_orders": [{"order": "the ground state's order (spins opposed in none of the Ir–Ir pairs at 5.02 Å, all at 5.72 Å and half at 6.49 Å)", "energy_meV_per_magnetic_atom": -0.3}, {"order": "parallel spins", "energy_meV_per_magnetic_atom": 0}, {"order": "spins opposed in all of the Ir–Ir pairs at 5.02 Å, none at 5.72 Å and all at 6.49 Å", "energy_meV_per_magnetic_atom": 0.5}, {"order": "spins opposed in none of the Ir–Ir pairs at 5.02 Å, none at 5.72 Å and all at 6.49 Å", "energy_meV_per_magnetic_atom": 0.5}]}, "ground_state": {"method": "r²SCAN", "program": "The DFT code, and the DFT code for spin–orbit coupling, in r²SCAN's locally collinear form", "energy_above_hull_meV_per_atom": 83}, "notes_on_the_results": {"notes": ["By their coarse meshes of k-points, the list's energies can be several meV off.", "The magnetic order is undecided, since the lowest states are too close to rank with confidence. One of them has a net moment of 2.0 μB per formula unit, and the values are for another. Spins are parallel out to 5.02 Å, and opposed in all of the Ir–Ir pairs at 5.72 Å and in all at 6.05 Å. The spins form alternating (110) layers, 4.8 Å apart.", "This is the lowest state found from seven collinear starts. The list's distances and energies, per Ir, are from rougher runs with fewer k-points, on the structure relaxed from parallel spins. With the full k-points, and relaxed only where that promised a gain, this state lies 0.4 meV per Ir below parallel spins. Relaxing this order promised next to no gain, so its structure is the one to which the parallel start relaxed. The list leaves out further states, from +0.7 up.", "Without a U, the gap in r²SCAN of a compound with moments on an open d shell can be several times too narrow.", "The two runs' gaps are 0.17 eV with the coupling and 0.09 eV without it. The gap with the coupling is given as it stands, so its difference from the ground state's own gap includes the change of PAW data. The spins' common axis was held where it started, and another may be lower in energy.", "With spin–orbit coupling, Ir's spin density can point many ways within each atom, and r²SCAN has no unique form for that. The run with it takes the locally collinear form, which follows the spin's direction at each point. The gap and Ir's spin can depend strongly on that choice, and on the code. The projected form, which is the DFT code's default and takes only the spin along one axis, tends to give narrower gaps, and the multicollinear form wider ones. None is known to be the most accurate.", "The integral of the spin density's size, whatever its direction, is 1.95 μB per formula unit with the coupling and 2.07 without it."]}}